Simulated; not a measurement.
{"formula": "Zr3Fe7Co2", "space_group": "R-3m", "property": "plasma frequency and Fermi velocity", "method": {"name": "r²SCAN", "program": "The DFT code and BoltzTraP2 26.3.1", "known_error": "In our tests on 28 metals, its plasma frequencies missed the measured ones by 13% in the median and were mostly too high, most of all in the magnets Fe and FeSn, at 1.7 and 2.6 times the measured."}, "notes": ["BoltzTraP2 interpolated the bands from 2480 irreducible k-points. The sums over the Fermi surface are at 300 K, without spin–orbit coupling. The plasma frequency is Drude's, unscreened. All electrons are taken to have one mean free path λ, which isn't calculated. Correlations that make electrons heavier are left out.", "These are the figures of the magnetic order that is given, and can change much with that order.", "The remaining notes are on the crystal's structure and ground state.", "r²SCAN puts the magnetic metals Cr, Fe and Co too low in energy beside many of their compounds, so one that has been made can seem unstable, most of all where that element is among its competing phases.", "r²SCAN can give a metal moments that are too large, or that the real one lacks, and can choose the wrong order."], "values": {"plasma_frequency_eV": 2.72, "rms_fermi_velocity_1e5_m_per_s": 2.25, "resistivity_times_mean_free_path_1e-16_ohm_m2": 18.9, "lowest_plasma_frequency_eV": 2.6, "highest_plasma_frequency_eV": 2.96, "resistivity_times_mean_free_path_along_best_axis_1e-16_ohm_m2": 18.3, "resistivity_times_mean_free_path_along_worst_axis_1e-16_ohm_m2": 19.2, "spin_polarisation_of_current_percent": 59}, "structure": {"cell": {"a": 4.941, "c": 24.063}, "sites": [["Zr", "3a", 0, 0, 0], ["Zr", "6c", 0, 0, 0.1419], ["Fe", "3b", 0, 0, 0.5], ["Fe", "18h", 0.1658, 0.8342, 0.2506], ["Co", "6c", 0, 0, 0.3329]], "relaxed_in": "r²SCAN", "starting_structure": "a calculated one from the Alexandria database"}, "ground_state": {"method": "r²SCAN", "program": "dft", "energy_above_hull_meV_per_atom": 63, "magnetic_order": "ferrimagnetic"}, "notes_on_the_results": {"notes": ["The plasma frequency is 2.60 eV in the ab plane and 2.96 along c, with a root mean square of 2.72.", "The resistivity times λ is 19.2 × 10⁻¹⁶ Ω m² in the ab plane and 18.3 along c, with a harmonic mean of 18.9.", "The mean plasma frequency is 2.43 eV for the majority spin and 1.23 eV for the minority spin, which add in squares. In these sums the two spins have 0.26 and 0.54 states per eV and atom, with root-mean-square velocities of 3.54 and 1.23 × 10⁵ m/s. With one relaxation time, the current's spin polarisation is 59%, in favour of the majority spin."]}, "run_times": {"this_property": ["r²SCAN single point with band energies, 18 runs (12 atoms, 500 k-points, spin-polarised): from 17 s (bands at 58 k-points) to 50 s (bands at 320 k-points) on 16 vCPUs, summing to 9.2 min.", "BoltzTraP2, band interpolation and Boltzmann transport, 5 runs (12 atoms, 17 bands): from 6 s (58 irreducible k-points) to 44 s (2,480 irreducible k-points) on 4 vCPUs (Intel Xeon), summing to 76 s.", "Together these used 2.5 vCPU-hours."]}}